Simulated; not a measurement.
{"series": "Knocking Hf, kicked with any ligands of its own, off hydroxylated monoclinic HfO₂(-111), with 2.3 terminal OH and 2.3 bridging OH per nm², along the normal, after a modification (added HF)", "what_changes": "the coverage, and with it the site", "about": "These values are gathered from the members' own records, and the series may have further members that aren't given here. A pair of members is compared in the methods that have both. The methods disagree on it if two put it in opposite orders, each by more than any stated margin, and it's otherwise too close to tell if one is within that margin. Signs are counted likewise. A percentage is null where the mean size is within the margin. Agreement between methods doesn't show that they're right.", "quantities": [{"quantity": "the least kick that takes it off, in eV", "methods_and_checks": ["Molecular dynamics in r²SCAN in VASP, on few k-points, with each threshold found to within 3%. Where surfaces are compared, each has one site, chosen for its few bonds to the host, and beside a foreign atom if any is. It needn't be the easiest site. A group's atoms all get the same velocity, and the threshold for a recoil of just one of them could be quite different. A sample was searched again in other functionals. Three thresholds in r²SCAN were checked against electron-beam damage. A threshold's largest part is the energy to free an atom, which was checked by 24 elements' cohesive energies, without zero-point or spin–orbit terms. In r²SCAN those are a mean of 0.36 eV (6%) off, and the differences between elements 0.51 eV (25%), of which 94% have the right sign. The three thresholds meet the marks that were set beforehand, and those differences miss theirs, of 20%. Neither check has a surface of this sort, so it's unchecked."], "members": [{"member": "none: Hf from atom 105, with 6 bonds to O", "note": "HfO₂(OH) leaves. After a weaker kick it comes back while moving fast sideways, and might then bounce off. Its own record lists doubts.", "r²SCAN": 21.5}, {"member": "1 in the cell, or 0.8 per nm²: HfF from atom 105, with 6 bonds to O", "note": "HfFO(OH) leaves. Its own record lists doubts.", "r²SCAN": 15.3}, {"member": "6 in the cell, or 4.6 per nm²: Hf(OH₂) from atom 65, with 6 bonds to F and O", "note": "HfFO(OH)(OH₂) leaves. Its own record lists doubts.", "r²SCAN": 19.6}, {"member": "8 in the cell, or 6.1 per nm²: Hf(OH₂) from atom 116, with 6 bonds to F and O", "note": "HfFO(OH)(OH₂) leaves. Its own record lists doubts.", "r²SCAN": 23.2}]}, {"quantity": "the frozen removal energy, in eV", "methods_and_checks": ["In VASP, on few k-points. The energy to take the kicked atoms far away with every atom frozen, theirs and the slab's, as single points on the r²SCAN structure. The slab and the free atoms are each neutral, and each the lowest that a few starting spins led to. The other methods start from r²SCAN's electronic states, and only rVV10 has long-range dispersion. Nothing relaxes, so it's more than a desorption energy. It can't be measured."], "members": [{"member": "none: Hf from atom 105, with 6 bonds to O", "note": "Its own record lists doubts.", "r²SCAN": 24.6, "r²SCAN+rVV10": 24.93, "PBEsol": 24.55, "RPBE": 22.16, "HSE06": 24.7}, {"member": "1 in the cell, or 0.8 per nm²: HfF from atom 105, with 6 bonds to O", "note": "Its own record lists doubts.", "r²SCAN": 20.99, "r²SCAN+rVV10": 21.37, "PBEsol": 20.5, "RPBE": 18.33, "HSE06": 21.2}, {"member": "6 in the cell, or 4.6 per nm²: Hf(OH₂) from atom 65, with 6 bonds to F and O", "note": "Its own record lists doubts.", "r²SCAN": 25.71, "r²SCAN+rVV10": 26.16, "PBEsol": 25.57, "RPBE": 22.99, "HSE06": 25.53}, {"member": "8 in the cell, or 6.1 per nm²: Hf(OH₂) from atom 116, with 6 bonds to F and O", "note": "Its own record lists doubts.", "r²SCAN": 25.85, "r²SCAN+rVV10": 26.31, "PBEsol": 25.69, "RPBE": 22.97, "HSE06": 25.77}], "agreement": {"margin": 0.1, "all methods": {"on_each_member's_sign": {"agree": 4, "disagree": 0}, "on_each_pair's_order": {"agree": 5, "disagree": 0, "too_close_to_tell": 1}}, "r²SCAN+rVV10 against r²SCAN": {"on_each_member's_sign": {"agree": 4, "disagree": 0}, "on_each_pair's_order": {"agree": 6, "disagree": 0}, "mean_difference": 0.405, "mean_absolute_difference_as_percent_of_the_mean_size": 1.7, "mean_absolute_difference_in_changes_between_members_as_percent_of_their_mean_size": 2.9}, "PBEsol against r²SCAN": {"on_each_member's_sign": {"agree": 4, "disagree": 0}, "on_each_pair's_order": {"agree": 6, "disagree": 0}, "mean_difference": -0.21, "mean_absolute_difference_as_percent_of_the_mean_size": 0.9, "mean_absolute_difference_in_changes_between_members_as_percent_of_their_mean_size": 8.5}, "RPBE against r²SCAN": {"on_each_member's_sign": {"agree": 4, "disagree": 0}, "on_each_pair's_order": {"agree": 5, "disagree": 0, "too_close_to_tell": 1}, "mean_difference": -2.68, "mean_absolute_difference_as_percent_of_the_mean_size": 11.0, "mean_absolute_difference_in_changes_between_members_as_percent_of_their_mean_size": 8.8}, "HSE06 against r²SCAN": {"on_each_member's_sign": {"agree": 4, "disagree": 0}, "on_each_pair's_order": {"agree": 6, "disagree": 0}, "mean_difference": 0.0125, "mean_absolute_difference_as_percent_of_the_mean_size": 0.6, "mean_absolute_difference_in_changes_between_members_as_percent_of_their_mean_size": 8.6}}}]}